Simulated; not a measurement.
{"formula": "CaIr4P3", "space_group": "P4/mmm", "property": "optical response and colour of a metal", "method": {"name": "r²SCAN", "program": "dft", "known_error": "In our tests on 21 metals, its reflectance near 633 nm missed the measured one by 4 percentage points in the median, but by 19 to 28 in copper, TiN and AuAl₂, and in an earlier test by 38 in VN."}, "notes": ["The spectrum is that of independent particles, without local fields or spin–orbit coupling. The free electrons' damping isn't calculated, but taken as 0.1 eV. The transitions between bands are smeared by 0.1 eV, and their lifetimes, which would smooth peaks and dips, are left out.", "A reflectance is a flat surface's at normal incidence, and the colour is that of its mirror reflection in daylight. They and ε are means over polarisations. The film is free-standing and has that mean ε, and the sunlight is AM1.5G. The sphere is far smaller than the wavelength, and a value for a range is a mean over photon energy.", "The lowest plasmon is taken as the first energy at which ε₁ rises through zero with an ε₂ under 2, or under 5 if that zero is sharp. The strongest peak of energy loss can lie far higher. Over 8 eV ε₁ often grazes zero, so the plasmon can be many eV wide, and another zero could have counted. Its energy hasn't been tested against measurement."], "structure": {"cell": {"a": 3.986, "c": 7.674}, "sites": [["Ca", "1a", 0, 0, 0], ["Ir", "4i", 0, 0.5, 0.3141], ["P", "1b", 0, 0, 0.5], ["P", "2h", 0.5, 0.5, 0.1574]], "relaxed_in": "r²SCAN", "starting_structure": "a calculated one from the Alexandria database"}, "values": {"unscreened_plasma_energy_of_free_electrons_eV": 3.87, "least_unscreened_plasma_energy_over_polarisations_eV": 3.42, "polarisation_of_plasmon_and_onset": "across c", "lowest_plasmon_eV": 21.54, "interband_onset_eV": null, "reflectance_percent": {"450 nm": 52, "550 nm": 50, "633 nm": 51, "650 nm": 51}, "permittivity_at_633_nm": {"ε1": 7.2, "ε2": 21}, "interband_ε2": {"0.5 eV": 18, "0.75 eV": 15, "1 eV": 14, "1.25 eV": 15, "1.5 eV": 24, "2 eV": 20, "3 eV": 16, "5 eV": 11}, "colour_CIELAB": {"L*": 77, "a*": 1, "b*": -1, "C*": 1}, "sunlight_absorbed_by_an_opaque_piece_percent": 49, "daylight_through_a_10_nm_film_percent": 22, "width_of_hyperbolic_range_eV": 0.0, "absorption_of_a_small_sphere_in_water_um2_per_um3": {"400 to 700 nm": 12, "700 to 1350 nm": 4.4}, "mean_interband_ε2_from_800_to_2500_nm": 16}, "ground_state": {"method": "r²SCAN", "program": "dft", "energy_above_hull_meV_per_atom": 68, "magnetic_order": "none"}, "notes_on_the_results": {"notes": ["The free electrons' plasma energy is 3.87 eV (4.1 across c and 3.4 along c). The plasmon is given for light polarised across c, where the crystal conducts best. That polarisation's ε₁ first rises through zero at 0.90 eV, but with an ε₂ of 16 that is too damped to count as a plasmon. The lowest zero that is sharp, or has little loss, is the plasmon at 21.54 eV.", "Up to 8 eV, the mean ε₂ of the transitions between bands has local peaks of 26 at 1.6 eV and 11 at 5.3 eV. For light polarised across c, the ε₂ of the transitions between bands is already over 1 at 0.3 eV, the lowest energy that is looked at, so no onset is given. A clear window, in which it stays under 1 just above the plasmon, is looked for only where the plasmon lies under 5 eV.", "At 633 nm, by axis, ε is 12 + 17i across c and −1.6 + 27i along c. Depending on the polarisation, it reflects 46% across c and 59% along c, a contrast of 13 points.", "The absorption of a small sphere of it in water has no strong, clear peak between 0.5 and 5 eV, but rises to 37 μm² per μm³ by 5 eV. The sphere's plasmon needs ε₁ near −3.5 and a small ε₂.", "From 1.83 eV to 2.95 eV, ε₁ is negative for one polarisation and positive for another, and that is the widest of several such stretches. But to count as hyperbolic it has to be larger in size than ε₂ in both, and no such range is 0.05 eV wide. Within that stretch it comes nearest at 2.72 eV, where ε is 4.9 + 20i across c and −3.9 + 16i along c."]}, "run_times": {"this_property": ["r²SCAN single point with independent-particle optics (8 atoms, 486 k-points, 110 bands, k·p interpolation between the k-points): 77 s on 4 vCPUs (AMD EPYC)."]}}